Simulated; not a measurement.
{"formula": "LaCu2Sn", "space_group": "P6_3/mmc", "property": "optical response and colour of a metal", "method": {"name": "r²SCAN", "program": "dft", "known_error": "In our tests on 21 metals, its reflectance near 633 nm missed the measured one by 4 percentage points in the median, but by 19 to 28 in copper, TiN and AuAl₂, and in an earlier test by 38 in VN."}, "notes": ["The spectrum is that of independent particles, without local fields or spin–orbit coupling. The free electrons' damping isn't calculated, but taken as 0.1 eV. The transitions between bands are smeared by 0.1 eV, and their lifetimes, which would smooth peaks and dips, are left out.", "A reflectance is a flat surface's at normal incidence, and the colour is that of its mirror reflection in daylight. They and ε are means over polarisations. The film is free-standing and has that mean ε, and the sunlight is AM1.5G. The sphere is far smaller than the wavelength, and a value for a range is a mean over photon energy.", "r²SCAN puts the filled d bands of Cu too high, so any transitions from them begin too low, in a true metal by some tenths of an eV. r²SCAN misplaces the f levels of La, so the transitions from or to them are unreliable.", "The lowest plasmon is taken as the first energy at which ε₁ rises through zero with an ε₂ under 2, or under 5 if that zero is sharp. The strongest peak of energy loss can lie far higher. Over 8 eV ε₁ often grazes zero, so the plasmon can be many eV wide, and another zero could have counted. Its energy hasn't been tested against measurement."], "values": {"unscreened_plasma_energy_of_free_electrons_eV": 3.89, "least_unscreened_plasma_energy_over_polarisations_eV": 3.05, "polarisation_of_plasmon_and_onset": "across c", "lowest_plasmon_eV": 12.91, "interband_onset_eV": null, "reflectance_percent": {"450 nm": 49, "550 nm": 51, "633 nm": 50, "650 nm": 50}, "permittivity_at_633_nm": {"ε1": 4.4, "ε2": 19}, "interband_ε2": {"0.5 eV": 47, "0.75 eV": 28, "1 eV": 18, "1.25 eV": 11, "1.5 eV": 13, "2 eV": 18, "3 eV": 12, "5 eV": 7.6}, "colour_CIELAB": {"L*": 76, "a*": -1, "b*": 1, "C*": 2}, "sunlight_absorbed_by_an_opaque_piece_percent": 47, "daylight_through_a_10_nm_film_percent": 24, "width_of_hyperbolic_range_eV": 0.0, "absorption_of_a_small_sphere_in_water_um2_per_um3": {"400 to 700 nm": 15, "700 to 1350 nm": 7.5}, "mean_interband_ε2_from_800_to_2500_nm": 21}, "structure": {"cell": {"a": 4.494, "c": 9.525}, "sites": [["La", "2c", "1/3", "2/3", 0.25], ["Cu", "4f", "1/3", "2/3", 0.5823], ["Sn", "2a", 0, 0, 0]], "relaxed_in": "r²SCAN", "starting_structure": "a calculated one from the Alexandria database"}, "ground_state": {"method": "r²SCAN", "program": "dft", "energy_above_hull_meV_per_atom": 107, "magnetic_order": "none"}, "notes_on_the_results": {"notes": ["The free electrons' plasma energy is 3.89 eV (4.2 across c and 3.1 along c). The plasmon is given for light polarised across c, where the crystal conducts best. That polarisation's ε₁ first rises through zero at 1.29 eV, but with an ε₂ of 9.9 that is too damped to count as a plasmon. The lowest zero that is sharp, or has little loss, is the plasmon at 12.91 eV.", "Up to 8 eV, the mean ε₂ of the transitions between bands has local peaks of 19 at 1.9 eV and 11 at 4.0 eV. For light polarised across c, the ε₂ of the transitions between bands is already over 1 at 0.3 eV, the lowest energy that is looked at, so no onset is given. A clear window, in which it stays under 1 just above the plasmon, is looked for only where the plasmon lies under 5 eV.", "At 633 nm, by axis, ε is 6.8 + 18i across c and −0.37 + 21i along c. Depending on the polarisation, it reflects 48% across c and 55% along c, a contrast of 7 points.", "Between 0.5 and 5 eV, a small sphere of it in water absorbs with its most prominent peak at 1.24 eV, where its cross-section for each volume is 11 μm² per μm³ and ε is −2.6 + 9.7i for the polarisation that absorbs most. By 5 eV that cross-section has risen further, to 70. The sphere's plasmon needs ε₁ near −3.5 and a small ε₂.", "From 2.41 eV to 3.53 eV, ε₁ is negative for one polarisation and positive for another, and that is the widest of several such stretches. But to count as hyperbolic it has to be larger in size than ε₂ in both, and no such range is 0.05 eV wide. Within that stretch it comes nearest at 3.04 eV, where ε is −4.2 + 12i across c and 4.5 + 12i along c."]}, "run_times": {"this_property": ["r²SCAN single point with independent-particle optics (8 atoms, 500 k-points, 136 bands, k·p interpolation between the k-points): 2.5 min on 4 vCPUs (Intel Xeon)."]}}